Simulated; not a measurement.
{"formula": "La3Ga5SnO14", "space_group": "P321", "property": "point defect", "of": {"defect": "N on O's site", "site": ["O", "6g", 0.0828, 0.2266, 0.7585]}, "method": {"name": "r²SCAN supercell at one k-point, searched from several starting structures in PBEsol, relaxed in VASP, given its energies by single points in our DFT code, corrected for its size, and set against HSE06's band edges", "program": "VASP 6.6.1 for the supercells' structures, with our DFT code for their energies, our DFT code for the band edges and the permittivity, and pydefect 0.10.1 for the correction", "known_error": "Twenty-four acceptors' levels were 0.26 eV from measured ones on average, and mostly too deep; formation energies were 0.5 eV off for Schottky and Frenkel pairs, nearly all in halides, and a like calculation of neutral oxygen vacancies was 0.8 eV off. All those tests but the oxygen vacancies' had VASP's energies for the supercells, and not our DFT code's. The cells weren't relaxed again in our DFT code, which would usually change the energies only slightly. A capture's relaxation and emission peak are more sensitive to that."}, "notes": ["The remaining notes are on the crystal's structure and ground state.", "The gap in r²SCAN is typically 20 to 30% too narrow, by our tests."], "caution": "Some of these results are doubtful; see the notes after them.", "values": {"host_band_gap_eV": 5.18, "stable_charges": null, "transition_levels": [{"charges": "+3/+2", "above_valence_band_eV": null, "below_conduction_band_eV": null}, {"charges": "+2/+1", "above_valence_band_eV": null, "below_conduction_band_eV": null}, {"charges": "+1/0", "above_valence_band_eV": null, "below_conduction_band_eV": null}, {"charges": "0/-1", "above_valence_band_eV": 2.33, "below_conduction_band_eV": 2.84}], "formation_energy_with_fermi_level_at_valence_band_top_eV": {"+3": null, "+2": -0.44, "+1": null, "0": 2.97, "-1": 5.3}, "formation_energy_with_fermi_level_in_mid_gap_eV": 2.71, "growth_for_these_energies": {"favours_the_defect": "most", "chemical_potentials_from_elements_at_0_K_eV": {"N": -1.03, "O": -2.97}, "in_equilibrium_with": ["N₂ gas at 1000 K and 1 bar", "elemental Sn", "solid La₃Ga₅O₁₂ from the Materials Project"]}, "unpaired_electrons": {"+3": null, "+2": 1, "+1": 0, "0": 1, "-1": 0}, "capture_of_a_carrier": {"charge_before": 0, "captures": "electron", "zero_phonon_line_eV": 2.84, "relaxation_energy_eV": 1.6, "mean_phonon_energy_meV": 42, "huang_rhys_factor": null, "classical_barrier_to_nonradiative_capture_eV": 0.24, "emission_peak_if_radiative_eV": 1.24, "emission_width_at_300_K_eV": 0.74}}, "structure": {"cell": {"a": 8.281, "c": 5.167}, "sites": [["La", "3e", 0.4279, 0, 0], ["Ga", "2d", "1/3", "2/3", 0.4697], ["Ga", "3f", 0.7558, 0, 0.5], ["Sn", "1a", 0, 0, 0], ["O", "2d", "1/3", "2/3", 0.8191], ["O", "6g", 0.0828, 0.2266, 0.7585], ["O", "6g", 0.147, 0.6886, 0.3049]], "relaxed_in": "r²SCAN", "starting_structure": "a measured one from the Crystallography Open Database"}, "ground_state": {"method": "r²SCAN", "program": "our DFT code", "energy_above_hull_meV_per_atom": 0, "magnetic_order": "none"}, "notes_on_the_results": {"notes": ["By its imaginary polar vibration the perfect crystal would distort at 0 K, and these numbers are for the undistorted form.", "Charges from +3 to −1 were calculated, in a supercell of 69 atoms whose images lie 9.8 Å apart. There, at one mean-value k-point, away from Γ, VASP relaxed 17 defect structures with PBEsol, and then, with r²SCAN, the best at each charge that the defect held. A relaxation stops, often at its first step in the second functional, once it is predicted to gain under 4 meV more in the first or 8 meV in the second, and that gain is counted. One that runs out of steps may have up to 50 meV left. The size correction (after Kumagai and Oba) uses a static permittivity taken as 19 to 112 by axis. In our DFT code's perturbation theory with r²SCAN a polar vibration is imaginary, at 20i cm⁻¹, so the crystal has no static permittivity of its own, and that vibration is taken as real and very soft. Of three sites it is on the one that is lowest at a charge of −1, by 0.33 and 0.55 eV in PBEsol. Its other charges were started only there, and on another site its levels may differ.", "Aligned by the mean electrostatic potential, HSE06's valence-band top lies 0.77 eV below r²SCAN's, and its conduction-band bottom 0.30 eV above r²SCAN's, whose gap is 4.11 eV with the supercell's settings. These values leave out spin–orbit coupling, which hardly changes the ground state's gap. Unless it is said below, a deep level stays put while those edges move, so its depth changes by that edge's shift.", "The formation energies and levels are from single points in our DFT code with r²SCAN, at the same k-point, on the structures that VASP relaxed: the perfect cell's and the defect's at charges of +3, +2, +1, 0 and −1. The elements' energies are our DFT code's too, as the chemical potentials are. The structures, the spins, the orbitals that decide which states count and the relaxation that follows a capture are VASP's. So are r²SCAN's own gap and band edges above.", "At a charge of −1, it has 2 Ga at 1.87 to 2.14 Å, 1 Sn at 2.09 Å and 1 La at 2.52 Å, where O had 1 Ga at 1.84 Å, 1 Sn at 2.06 Å and 1 La at 2.44 Å, and lies 0.4 Å off the site. At a charge of 0, with one unpaired electron and 77% of the atoms' spin on one N, it has 1 Ga at 1.88 Å, 1 Sn at 2.11 Å and 1 La at 2.51 Å, where O had 1 Ga at 1.84 Å, 1 Sn at 2.06 Å and 1 La at 2.44 Å. At a charge of +2, with one unpaired electron and 68% of the atoms' spin on one N, it has 1 O at 1.41 Å and 1 Ga at 1.91 Å, where O had 1 Ga at 1.84 Å, 1 Sn at 2.06 Å and 1 La at 2.44 Å (of which 1 La is now 2.80 Å away and 1 Sn is now 2.97 Å away), and lies 0.9 Å off the site. At a charge of +3, it has 2 O at 1.40 to 1.59 Å and 1 Ga at 1.94 Å, where O had 1 Ga at 1.84 Å, 1 Sn at 2.06 Å and 1 La at 2.44 Å (of which 1 La is now 2.74 Å away and 1 Sn is now 2.93 Å away), and lies 0.7 Å off the site, and one O atom has moved 1.6 Å towards the defect's site.", "At a charge of 0 the defect can capture an electron from the conduction-band bottom, which frees 2.84 eV. The atoms then move, by 12.7 amu^½ Å in mass-weighted distance, and give 1.60 eV to phonons, so the emission peaks at 1.24 eV. Of that relaxation, 0.44 eV is the correction for the cell's size, mostly for the ions' polarisation beyond it. The motion and its forces are only those within the cell. By the forces that set off that motion, the phonons' mean energy is 42 meV, and so the Huang–Rhys factor is 38. That makes the band 0.61 eV wide at half its height in the cold, and 0.74 eV at 300 K. The two states' parabolas cross 0.24 eV up, which is the classical barrier to capture without light. Any error in HSE06's gap passes into these energies. Stiff modes rule the phonons' mean energy, and far softer ones the atoms' motion, so that Huang–Rhys factor can't be trusted. In our tests in GaN, this method's emission peaks were 0.15 to 0.9 eV too low.", "At a charge of +3 at least one starting structure didn't settle, or rearranged the whole cell, and is left out.", "The closed shell at a charge of +1 came out unstable beside a stable open one, from whose structure it wasn't started. So a lower form or spin of it may have been missed, and its energy and levels aren't settled.", "These numbers aren't settled, and are only for information. With the Fermi level at the valence-band top, the formation energy came out at 1.81 eV at a charge of +1. Counted from the valence-band top, the runs put the level (+2/0) at 1.70 eV.", "N₂ and O₂ are taken as no richer than at 1000 K and 1 bar, and all else is at 0 K. With the Fermi level near enough to the valence-band top its energy is below zero, so it would form until it had pushed the Fermi level back.", "Its structure at a charge of +1 isn't described here, and may differ by bonds that are broken or made. No charge more positive than +3 was calculated, though it may reach one, so a level may be missing, and the formation energy too high. Only the nearest neighbours are listed, so longer bonds may be left out. HSE06 often makes so wide a gap too narrow, by a few tenths of an eV or, in the widest, by over 2 eV, so levels may lie further from one edge or both than is given, and one just inside the true gap may be missed. The edges' error also passes into the formation energies of charged states, and of those with a shallow or localised carrier.", "With two or more holes, this defect may have a lower structure than the search found, since the atoms around it can then bond or move in more ways than were tried. So the values that this is likeliest to change aren't given, and the others are for the structures that were found."]}, "run_times": {"this_property": ["Our DFT code, r²SCAN single point (23 atoms, 36 k-points): 14 s on 4 vCPUs (AMD EPYC).", "Our DFT code, HSE06 single point with band energies (23 atoms, 36 k-points, bands at 1 k-point): 1.8 min on 16 vCPUs (AMD EPYC).", "Our DFT code, r²SCAN single point with band energies (23 atoms, 72 k-points, bands at 4 k-points): 20 s on 4 vCPUs (AMD EPYC).", "Our DFT code, r²SCAN DFPT Γ-point phonons, permittivity and Born charges with their ground state (23 atoms, 36 k-points, further k-points of its own for the field's response): 80 s on 16 vCPUs (AMD EPYC).", "pydefect, finite-size charge corrections, 20 runs: 2 to 4 s each on 4 vCPUs, summing to 57 s.", "Our DFT code, r²SCAN single point, 6 runs (69 atoms, 1 k-point): from 18 s (charged cell) to 40 s (spin-polarised) on 4 vCPUs (Intel Xeon), summing to 2.5 min.", "Its runs, timed or not, include those on the perfect crystal, and any on an element, but not those behind its hull of competing phases."]}}